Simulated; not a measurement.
{"material": "amorphous Zn₀.₆Si₀.₄O₁.₄ on GaN", "family": "amorphous insulators on GaN and silicon carbide", "design": {"channel": "GaN", "host": "Zn", "guest": "Si", "share": 0.4, "nitrogen": 0}, "what": "one periodic stack of amorphous Zn₀.₆Si₀.₄O₁.₄ and GaN(0001), with two interfaces", "formula": "Ga120Zn33H18N120O86Si22", "method": "Quenched from the melt with the learned potential PET-MAD, and partly relaxed in r²SCAN with the channel's inner planes held. The barriers use this stack's line-up, HSE06 edges for the channel, and dielectric-dependent PBE0 edges for the vibrating glass. The channel is two mirrored halves, whose backs are capped with hydrogen and face each other across a gap.", "check_against_measurements": {"summary": "Barriers for holes were compared with 18 photoemission values from three groups, mostly of simple oxides on GaN. A change of insulator within one group's values was 0.63 eV off, against 1.03 eV for predicting no change, but among the metal oxides alone it was hardly better than predicting no change. Barriers for electrons failed the same check (1.6 eV off, no better than no change), and oxynitrides, the interface's own dipole and the other properties are unchecked.", "properties": {"barrier for holes": {"bar": "missed, with an error in a change of 0.63 eV, where 0.5 was allowed and predicting no change gives 1.03", "least_change_taken_as_resolved": "0.65 eV"}}, "failed": {"barrier for electrons": "an error in a change of 1.63 eV, against a bar of 0.50 and 1.60 for predicting no change"}}, "known_limit": "Against 12 measured cases on GaN and SiC, ten of this method's conduction edges were within about 0.8 eV, as often high as low. MgO's was about 3 eV too low, and that of an oxide of Al and Ti 1.5 eV too high. So a change in the barrier for electrons between insulators was no better than predicting none.", "caveats": ["By our own rule, a cell is partly crystallised if its cations' strongest Bragg peak is over half a perfect crystal's. Glassy ones have 0.15 to 0.4 of it, and some lie between.", "The hybrid's gaps of these glasses can miss those of real films by about 2 eV either way. Silica's is 9.9 eV against a measured 8.9 (Afanas'ev and Stesmans, 2000), and MgO's barriers on GaN are 2.3 eV for holes and 0.1 for electrons, against a measured 1.2 and 2.8 (Supardan and colleagues, 2019)."], "against_photoemission": "This very pair wasn't compared. In the check's ZnO on GaN, the barrier for holes is 0.71 eV below one group's measured value. This design may miss by another amount.", "quench_ps": 14.7, "partly_crystallised": false, "strongest_bragg_peak_of_the_cations": 0.154, "barriers_ev": {"electrons": 1.027, "holes": 1.705}, "r2scan_gap_at_one_k_point_ev": 1.951, "largest_force_left_ev_angstrom": 0.038, "structure_from_learned_potential": {"lattice_angstrom": [[9.567, 5.524, 0.0], [-9.567, 5.524, 0.0], [0.0, 0.0, 47.738]], "sites_fractional": [["Ga", 0.0001, 0.4997, 0.5874], ["Ga", 0.1646, 0.8327, 0.5883], ["Ga", 0.0014, 0.0036, 0.5874], ["Ga", 0.1634, 0.3346, 0.5873], ["Ga", 0.3337, 0.6681, 0.5868], ["Ga", 0.3318, 0.166, 0.5886], ["Ga", 0.4976, 0.4983, 0.5876], ["Ga", 0.6653, 0.834, 0.5865], ["Ga", 0.4997, 0.9996, 0.5863], ["Ga", 0.6663, 0.3331, 0.5872], ["Ga", 0.8346, 0.6698, 0.5858], ["Ga", 0.8345, 0.1695, 0.5882], ["N", 0.1663, 0.666, 0.5745], ["N", 0.332, 0.9988, 0.5746], ["N", 0.1686, 0.1713, 0.5743], ["N", 0.3315, 0.5006, 0.5746], ["N", 0.4993, 0.833, 0.5733], ["N", 0.4989, 0.3327, 0.5743], ["N", 0.6648, 0.6668, 0.5741], ["N", 0.8316, 0.0009, 0.5747], ["N", 0.6666, 0.1662, 0.5742], ["N", 0.8343, 0.501, 0.5745], ["N", 0.0007, 0.8357, 0.5735], ["N", 0.9994, 0.3348, 0.5733], ["Ga", 0.1665, 0.6667, 0.5335], ["Ga", 0.3328, 0.9998, 0.5336], ["Ga", 0.1673, 0.1674, 0.5335], ["Ga", 0.3329, 0.4999, 0.5334], ["Ga", 0.4999, 0.8332, 0.5328], ["Ga", 0.4995, 0.3329, 0.5335], ["Ga", 0.6662, 0.6665, 0.5332], ["Ga", 0.8334, 0.0005, 0.5336], ["Ga", 0.6671, 0.1667, 0.5334], ["Ga", 0.8337, 0.4999, 0.5333], ["Ga", 0.0006, 0.834, 0.5331], ["Ga", 0.0, 0.3335, 0.533], ["N", 0.0, 0.5, 0.5199], ["N", 0.1667, 0.8333, 0.5199], ["N", 0.0, 0.0, 0.5199], ["N", 0.1667, 0.3333, 0.5199], ["N", 0.3333, 0.6667, 0.5199], ["N", 0.3333, 0.1667, 0.5199], ["N", 0.5, 0.5, 0.5199], ["N", 0.6667, 0.8333, 0.5199], ["N", 0.5, 0.0, 0.5199], ["N", 0.6667, 0.3333, 0.5199], ["N", 0.8333, 0.6667, 0.5199], ["N", 0.8333, 0.1667, 0.5199], ["Ga", 0.0, 0.5, 0.4789], ["Ga", 0.1667, 0.8333, 0.4789], ["Ga", 0.0, 0.0, 0.4789], ["Ga", 0.1667, 0.3333, 0.4789], ["Ga", 0.3333, 0.6667, 0.4789], ["Ga", 0.3333, 0.1667, 0.4789], ["Ga", 0.5, 0.5, 0.4789], ["Ga", 0.6667, 0.8333, 0.4789], ["Ga", 0.5, 0.0, 0.4789], ["Ga", 0.6667, 0.3333, 0.4789], ["Ga", 0.8333, 0.6667, 0.4789], ["Ga", 0.8333, 0.1667, 0.4789], ["N", 0.1667, 0.6667, 0.4655], ["N", 0.3333, 1.0, 0.4655], ["N", 0.1667, 0.1667, 0.4655], ["N", 0.3333, 0.5, 0.4655], ["N", 0.5, 0.8333, 0.4655], ["N", 0.5, 0.3333, 0.4655], ["N", 0.6667, 0.6667, 0.4655], ["N", 0.8333, 1.0, 0.4655], ["N", 0.6667, 0.1667, 0.4655], ["N", 0.8333, 0.5, 0.4655], ["N", 0.0, 0.8333, 0.4655], ["N", 1.0, 0.3333, 0.4655], ["Ga", 0.1667, 0.6667, 0.4245], ["Ga", 0.3333, 1.0, 0.4245], ["Ga", 0.1667, 0.1667, 0.4245], ["Ga", 0.3333, 0.5, 0.4245], ["Ga", 0.5, 0.8333, 0.4245], ["Ga", 0.5, 0.3333, 0.4245], ["Ga", 0.6667, 0.6667, 0.4245], ["Ga", 0.8333, 1.0, 0.4245], ["Ga", 0.6667, 0.1667, 0.4245], ["Ga", 0.8333, 0.5, 0.4245], ["Ga", 0.0, 0.8333, 0.4245], ["Ga", 1.0, 0.3333, 0.4245], ["N", 0.0, 0.5, 0.4111], ["N", 0.1667, 0.8333, 0.4111], ["N", 0.0, 0.0, 0.4111], ["N", 0.1667, 0.3333, 0.4111], ["N", 0.3333, 0.6667, 0.4111], ["N", 0.3333, 0.1667, 0.4111], ["N", 0.5, 0.5, 0.4111], ["N", 0.6667, 0.8333, 0.4111], ["N", 0.5, 0.0, 0.4111], ["N", 0.6667, 0.3333, 0.4111], ["N", 0.8333, 0.6667, 0.4111], ["N", 0.8333, 0.1667, 0.4111], ["Ga", 0.0, 0.5, 0.3701], ["Ga", 0.1667, 0.8333, 0.3701], ["Ga", 0.0, 0.0, 0.3701], ["Ga", 0.1667, 0.3333, 0.3701], ["Ga", 0.3333, 0.6667, 0.3701], ["Ga", 0.3333, 0.1667, 0.3701], ["Ga", 0.5, 0.5, 0.3701], ["Ga", 0.6667, 0.8333, 0.3701], ["Ga", 0.5, 0.0, 0.3701], ["Ga", 0.6667, 0.3333, 0.3701], ["Ga", 0.8333, 0.6667, 0.3701], ["Ga", 0.8333, 0.1667, 0.3701], ["N", 0.1667, 0.6667, 0.3567], ["N", 0.3333, 1.0, 0.3567], ["N", 0.1667, 0.1667, 0.3567], ["N", 0.3333, 0.5, 0.3567], ["N", 0.5, 0.8333, 0.3567], ["N", 0.5, 0.3333, 0.3567], ["N", 0.6667, 0.6667, 0.3567], ["N", 0.8333, 1.0, 0.3567], ["N", 0.6667, 0.1667, 0.3567], ["N", 0.8333, 0.5, 0.3567], ["N", 0.0, 0.8333, 0.3567], ["N", 1.0, 0.3333, 0.3567], ["H", 0.3333, 1.0, 0.3353], ["H", 0.1667, 0.1667, 0.3353], ["H", 0.3333, 0.5, 0.3353], ["H", 0.5, 0.8333, 0.3353], ["H", 0.6667, 0.6667, 0.3353], ["H", 0.6667, 0.1667, 0.3353], ["H", 0.8333, 0.5, 0.3353], ["H", 0.0, 0.8333, 0.3353], ["H", 1.0, 0.3333, 0.3353], ["Ga", 0.9999, 0.4992, 0.0008], ["Ga", 0.169, 0.8351, 0.0027], ["Ga", 0.0026, 0.997, 0.0014], ["Ga", 0.1641, 0.3321, 0.9982], ["Ga", 0.334, 0.6683, 0.9989], ["Ga", 0.3333, 0.165, 0.0017], ["Ga", 0.4996, 0.4963, 0.9984], ["Ga", 0.6682, 0.8323, 0.9986], ["Ga", 0.4982, 0.9962, 0.0002], ["Ga", 0.6638, 0.3248, 0.9995], ["Ga", 0.8343, 0.6633, 0.9991], ["Ga", 0.8356, 0.1673, 0.9997], ["N", 0.1681, 0.6667, 0.0135], ["N", 0.3345, 0.9998, 0.0152], ["N", 0.1658, 0.1686, 0.0135], ["N", 0.3318, 0.4984, 0.0116], ["N", 0.501, 0.8293, 0.0134], ["N", 0.5011, 0.3315, 0.0132], ["N", 0.6668, 0.6637, 0.0122], ["N", 0.836, 0.0, 0.0126], ["N", 0.6679, 0.1623, 0.0134], ["N", 0.8296, 0.4949, 0.013], ["N", 0.998, 0.8288, 0.0144], ["N", 0.0016, 0.3333, 0.0136], ["Ga", 0.1674, 0.6665, 0.0545], ["Ga", 0.3341, 0.0002, 0.0552], ["Ga", 0.1666, 0.1676, 0.0544], ["Ga", 0.3331, 0.4997, 0.0534], ["Ga", 0.5002, 0.8326, 0.054], ["Ga", 0.5007, 0.3336, 0.0541], ["Ga", 0.6667, 0.6663, 0.0535], ["Ga", 0.8332, 0.9999, 0.0539], ["Ga", 0.6669, 0.1661, 0.0542], ["Ga", 0.8326, 0.4994, 0.054], ["Ga", 0.9992, 0.8322, 0.0549], ["Ga", 0.0006, 0.3332, 0.0543], ["N", 0.0, 0.5, 0.0678], ["N", 0.1667, 0.8333, 0.0678], ["N", 0.0, 0.0, 0.0678], ["N", 0.1667, 0.3333, 0.0678], ["N", 0.3333, 0.6667, 0.0678], ["N", 0.3333, 0.1667, 0.0678], ["N", 0.5, 0.5, 0.0678], ["N", 0.6667, 0.8333, 0.0678], ["N", 0.5, 0.0, 0.0678], ["N", 0.6667, 0.3333, 0.0678], ["N", 0.8333, 0.6667, 0.0678], ["N", 0.8333, 0.1667, 0.0678], ["Ga", 0.0, 0.5, 0.1088], ["Ga", 0.1667, 0.8333, 0.1088], ["Ga", 0.0, 0.0, 0.1088], ["Ga", 0.1667, 0.3333, 0.1088], ["Ga", 0.3333, 0.6667, 0.1088], ["Ga", 0.3333, 0.1667, 0.1088], ["Ga", 0.5, 0.5, 0.1088], ["Ga", 0.6667, 0.8333, 0.1088], ["Ga", 0.5, 0.0, 0.1088], ["Ga", 0.6667, 0.3333, 0.1088], ["Ga", 0.8333, 0.6667, 0.1088], ["Ga", 0.8333, 0.1667, 0.1088], ["N", 0.1667, 0.6667, 0.1222], ["N", 0.3333, 1.0, 0.1222], ["N", 0.1667, 0.1667, 0.1222], ["N", 0.3333, 0.5, 0.1222], ["N", 0.5, 0.8333, 0.1222], ["N", 0.5, 0.3333, 0.1222], ["N", 0.6667, 0.6667, 0.1222], ["N", 0.8333, 1.0, 0.1222], ["N", 0.6667, 0.1667, 0.1222], ["N", 0.8333, 0.5, 0.1222], ["N", 0.0, 0.8333, 0.1222], ["N", 1.0, 0.3333, 0.1222], ["Ga", 0.1667, 0.6667, 0.1632], ["Ga", 0.3333, 1.0, 0.1632], ["Ga", 0.1667, 0.1667, 0.1632], ["Ga", 0.3333, 0.5, 0.1632], ["Ga", 0.5, 0.8333, 0.1632], ["Ga", 0.5, 0.3333, 0.1632], ["Ga", 0.6667, 0.6667, 0.1632], ["Ga", 0.8333, 1.0, 0.1632], ["Ga", 0.6667, 0.1667, 0.1632], ["Ga", 0.8333, 0.5, 0.1632], ["Ga", 0.0, 0.8333, 0.1632], ["Ga", 1.0, 0.3333, 0.1632], ["N", 0.0, 0.5, 0.1766], ["N", 0.1667, 0.8333, 0.1766], ["N", 0.0, 0.0, 0.1766], ["N", 0.1667, 0.3333, 0.1766], ["N", 0.3333, 0.6667, 0.1766], ["N", 0.3333, 0.1667, 0.1766], ["N", 0.5, 0.5, 0.1766], ["N", 0.6667, 0.8333, 0.1766], ["N", 0.5, 0.0, 0.1766], ["N", 0.6667, 0.3333, 0.1766], ["N", 0.8333, 0.6667, 0.1766], ["N", 0.8333, 0.1667, 0.1766], ["Ga", 0.0, 0.5, 0.2176], ["Ga", 0.1667, 0.8333, 0.2176], ["Ga", 0.0, 0.0, 0.2176], ["Ga", 0.1667, 0.3333, 0.2176], ["Ga", 0.3333, 0.6667, 0.2176], ["Ga", 0.3333, 0.1667, 0.2176], ["Ga", 0.5, 0.5, 0.2176], ["Ga", 0.6667, 0.8333, 0.2176], ["Ga", 0.5, 0.0, 0.2176], ["Ga", 0.6667, 0.3333, 0.2176], ["Ga", 0.8333, 0.6667, 0.2176], ["Ga", 0.8333, 0.1667, 0.2176], ["N", 0.1667, 0.6667, 0.231], ["N", 0.3333, 1.0, 0.231], ["N", 0.1667, 0.1667, 0.231], ["N", 0.3333, 0.5, 0.231], ["N", 0.5, 0.8333, 0.231], ["N", 0.5, 0.3333, 0.231], ["N", 0.6667, 0.6667, 0.231], ["N", 0.8333, 1.0, 0.231], ["N", 0.6667, 0.1667, 0.231], ["N", 0.8333, 0.5, 0.231], ["N", 0.0, 0.8333, 0.231], ["N", 1.0, 0.3333, 0.231], ["H", 0.3333, 1.0, 0.2524], ["H", 0.1667, 0.1667, 0.2524], ["H", 0.3333, 0.5, 0.2524], ["H", 0.5, 0.8333, 0.2524], ["H", 0.6667, 0.6667, 0.2524], ["H", 0.6667, 0.1667, 0.2524], ["H", 0.8333, 0.5, 0.2524], ["H", 0.0, 0.8333, 0.2524], ["H", 1.0, 0.3333, 0.2524], ["Zn", 0.6518, 0.6649, 0.6423], ["O", 0.1497, 0.3515, 0.6269], ["O", 0.8311, 0.7773, 0.9136], ["O", 0.2774, 0.2438, 0.7694], ["O", 0.4295, 0.6164, 0.91], ["O", 0.0584, 0.2919, 0.8657], ["O", 0.7357, 0.9362, 0.8094], ["O", 0.5877, 0.9806, 0.9131], ["Si", 0.8147, 0.042, 0.7331], ["O", 0.1313, 0.785, 0.8662], ["Zn", 0.8359, 0.3954, 0.9441], ["Zn", 0.4416, 0.193, 0.7075], ["O", 0.4583, 0.8029, 0.8043], ["Zn", 0.3424, 0.5118, 0.9429], ["O", 0.1039, 0.9999, 0.7281], ["Zn", 0.5502, 0.379, 0.9391], ["Zn", 0.0534, 0.12, 0.8864], ["O", 0.7202, 0.5774, 0.8174], ["O", 0.8131, 0.9394, 0.7577], ["O", 0.4444, 0.5246, 0.7605], ["O", 0.8691, 0.2044, 0.6255], ["O", 0.9826, 0.6461, 0.7965], ["Zn", 0.3212, 0.5968, 0.7629], ["Zn", 0.1149, 0.277, 0.7683], ["O", 0.3602, 0.5163, 0.6869], ["Si", 0.0026, 0.6517, 0.8802], ["O", 0.3589, 0.0324, 0.8766], ["Zn", 0.9913, 0.8319, 0.641], ["O", 0.8615, 0.6432, 0.8686], ["O", 0.5323, 0.4769, 0.8791], ["Si", 0.1743, 0.9947, 0.952], ["O", 0.7213, 0.4809, 0.7199], ["Si", 0.2037, 0.9411, 0.74], ["O", 0.8635, 0.2032, 0.9613], ["O", 0.4075, 0.3385, 0.7208], ["Zn", 0.3451, 0.3449, 0.8559], ["Zn", 0.5528, 0.1104, 0.9343], ["O", 0.9438, 0.6211, 0.6877], ["O", 0.3767, 0.8147, 0.86], ["O", 0.6668, 0.3248, 0.6255], ["Si", 0.8006, 0.6161, 0.6993], ["O", 0.6128, 0.7544, 0.8696], ["O", 0.6529, 0.2992, 0.9605], ["O", 0.1705, 0.3339, 0.7242], ["O", 0.1377, 0.8031, 0.626], ["O", 0.0489, 0.9386, 0.6756], ["O", 0.6039, 0.0465, 0.7808], ["O", 0.8994, 0.0259, 0.7067], ["Zn", 0.1647, 0.6675, 0.6449], ["O", 0.9966, 0.3391, 0.673], ["Zn", 0.4998, 0.1695, 0.6421], ["Si", 0.5964, 0.9532, 0.8083], ["Zn", 0.5152, 0.8392, 0.9426], ["O", 0.4917, 0.5068, 0.6259], ["O", 0.3665, 0.0225, 0.7292], ["Si", 0.3238, 0.1196, 0.8991], ["O", 0.2788, 0.9476, 0.8256], ["O", 0.0257, 0.9804, 0.9627], ["Si", 0.842, 0.6655, 0.796], ["O", 0.1974, 0.6741, 0.6844], ["Zn", 0.8164, 0.8069, 0.8719], ["Zn", 0.0112, 0.5137, 0.7705], ["Zn", 0.8465, 0.9242, 0.9394], ["O", 0.9977, 0.1117, 0.7959], ["O", 0.9044, 0.8351, 0.798], ["Zn", 0.0069, 0.3426, 0.7125], ["Zn", 0.1542, 0.6798, 0.9477], ["Si", 0.9679, 0.3485, 0.8815], ["O", 0.305, 0.1343, 0.9642], ["O", 0.6275, 0.8181, 0.6262], ["O", 0.5548, 0.3575, 0.7641], ["O", 0.4755, 0.4703, 0.9603], ["O", 0.2567, 0.206, 0.8848], ["Si", 0.9953, 0.2479, 0.9404], ["Si", 0.8522, 0.6552, 0.9275], ["Zn", 0.1658, 0.1079, 0.6498], ["Zn", 0.7678, 0.4916, 0.6443], ["O", 0.2103, 0.9546, 0.7737], ["O", 0.366, 0.5345, 0.8558], ["Si", 0.416, 0.372, 0.7561], ["O", 0.124, 0.7802, 0.7287], ["O", 0.5005, 0.8416, 0.6718], ["Zn", 0.5753, 0.3952, 0.8185], ["Si", 0.4902, 0.5991, 0.8807], ["O", 0.2633, 0.2625, 0.6752], ["Si", 0.2907, 0.8966, 0.8569], ["O", 0.1468, 0.3346, 0.9572], ["O", 0.7819, 0.6193, 0.7643], ["O", 0.0061, 0.5081, 0.8739], ["O", 0.8482, 0.661, 0.9608], ["O", 0.8041, 0.3917, 0.7658], ["Zn", 0.9511, 0.148, 0.8348], ["Si", 0.9769, 0.9326, 0.7051], ["Zn", 0.3734, 0.6896, 0.7001], ["O", 0.6778, 0.8456, 0.9605], ["Zn", 0.6945, 0.459, 0.8749], ["O", 0.3495, 0.7011, 0.6266], ["Zn", 0.5602, 0.8999, 0.8786], ["O", 0.9795, 0.3499, 0.9162], ["O", 0.477, 0.9741, 0.9631], ["Si", 0.7167, 0.4607, 0.7537], ["O", 0.8986, 0.2032, 0.7452], ["O", 0.009, 0.4864, 0.6274], ["O", 0.6105, 0.0447, 0.8377], ["O", 0.3341, 0.1556, 0.6268], ["O", 0.1931, 0.0029, 0.9183], ["O", 0.1474, 0.4629, 0.7791], ["Zn", 0.5778, 0.0218, 0.6898], ["Si", 0.9992, 0.3368, 0.6401], ["Zn", 0.2908, 0.1203, 0.7992], ["O", 0.3781, 0.7481, 0.7377], ["O", 0.0331, 0.5174, 0.7279], ["O", 0.8511, 0.771, 0.7113], ["O", 0.3238, 0.6701, 0.9591], ["O", 0.5428, 0.1633, 0.6801], ["O", 0.1698, 0.8508, 0.9632], ["O", 0.007, 0.6739, 0.9151], ["Si", 0.2909, 0.3628, 0.7022], ["O", 0.4712, 0.214, 0.915], ["Si", 0.7264, 0.2155, 0.843], ["O", 0.8242, 0.6712, 0.6248], ["Zn", 0.7887, 0.2192, 0.7783], ["Zn", 0.3295, 0.4282, 0.6482], ["Si", 0.4965, 0.8383, 0.638], ["Zn", 0.1414, 0.8155, 0.8027], ["Zn", 0.3867, 0.6809, 0.8342], ["O", 0.9267, 0.9956, 0.8594], ["O", 0.3858, 0.2763, 0.823], ["O", 0.0109, 0.0037, 0.6249], ["Zn", 0.4868, 0.9359, 0.749], ["O", 0.6987, 0.5759, 0.6725], ["O", 0.5093, 0.9829, 0.6255], ["O", 0.7449, 0.4901, 0.9179], ["O", 0.9709, 0.1125, 0.9227], ["Si", 0.8661, 0.9554, 0.7901], ["O", 0.8036, 0.239, 0.8735], ["O", 0.6594, 0.0058, 0.7233], ["O", 0.0059, 0.5111, 0.9626], ["O", 0.6614, 0.3174, 0.8447], ["Si", 0.08, 0.6493, 0.7076], ["O", 0.8415, 0.2437, 0.8185]]}, "structure_after_r2scan": {"lattice_angstrom": [[9.567, 5.524, 0.0], [-9.567, 5.524, 0.0], [0.0, 0.0, 47.738]], "sites_fractional": [["Ga", 0.0016, 0.4994, 0.5877], ["Ga", 0.1641, 0.8321, 0.5887], ["Ga", 0.0012, 0.0025, 0.5878], ["Ga", 0.1646, 0.3336, 0.5874], ["Ga", 0.3334, 0.6686, 0.5871], ["Ga", 0.3311, 0.1662, 0.5887], ["Ga", 0.5007, 0.4996, 0.5883], ["Ga", 0.6656, 0.8355, 0.5862], ["Ga", 0.4997, 0.0004, 0.586], ["Ga", 0.6663, 0.3322, 0.5875], ["Ga", 0.8342, 0.6698, 0.5869], ["Ga", 0.8364, 0.1703, 0.5885], ["N", 0.1669, 0.6665, 0.5744], ["N", 0.3316, 0.999, 0.5747], ["N", 0.1678, 0.17, 0.5743], ["N", 0.3337, 0.5013, 0.5753], ["N", 0.499, 0.8335, 0.5733], ["N", 0.4993, 0.3335, 0.5744], ["N", 0.6653, 0.668, 0.5743], ["N", 0.8324, 0.0016, 0.5748], ["N", 0.668, 0.1664, 0.5744], ["N", 0.8348, 0.501, 0.5751], ["N", 0.0002, 0.8347, 0.5738], ["N", 0.0012, 0.335, 0.5733], ["Ga", 0.1665, 0.6668, 0.5335], ["Ga", 0.3325, 0.9998, 0.5337], ["Ga", 0.1671, 0.1672, 0.5335], ["Ga", 0.3333, 0.4999, 0.5337], ["Ga", 0.4998, 0.8333, 0.5327], ["Ga", 0.4995, 0.3331, 0.5337], ["Ga", 0.6663, 0.6666, 0.5333], ["Ga", 0.8337, 0.0008, 0.5336], ["Ga", 0.6675, 0.1669, 0.5334], ["Ga", 0.8338, 0.5001, 0.5337], ["Ga", 0.0004, 0.8337, 0.5334], ["Ga", 0.0003, 0.3336, 0.5331], ["N", 0.0, 0.5, 0.5199], ["N", 0.1667, 0.8333, 0.5199], ["N", 0.0, 0.0, 0.5199], ["N", 0.1667, 0.3333, 0.5199], ["N", 0.3333, 0.6667, 0.5199], ["N", 0.3333, 0.1667, 0.5199], ["N", 0.5, 0.5, 0.5199], ["N", 0.6667, 0.8333, 0.5199], ["N", 0.5, 0.0, 0.5199], ["N", 0.6667, 0.3333, 0.5199], ["N", 0.8333, 0.6667, 0.5199], ["N", 0.8333, 0.1667, 0.5199], ["Ga", 0.0, 0.5, 0.4789], ["Ga", 0.1667, 0.8333, 0.4789], ["Ga", 0.0, 0.0, 0.4789], ["Ga", 0.1667, 0.3333, 0.4789], ["Ga", 0.3333, 0.6667, 0.4789], ["Ga", 0.3333, 0.1667, 0.4789], ["Ga", 0.5, 0.5, 0.4789], ["Ga", 0.6667, 0.8333, 0.4789], ["Ga", 0.5, 0.0, 0.4789], ["Ga", 0.6667, 0.3333, 0.4789], ["Ga", 0.8333, 0.6667, 0.4789], ["Ga", 0.8333, 0.1667, 0.4789], ["N", 0.1667, 0.6667, 0.4655], ["N", 0.3333, 1.0, 0.4655], ["N", 0.1667, 0.1667, 0.4655], ["N", 0.3333, 0.5, 0.4655], ["N", 0.5, 0.8333, 0.4655], ["N", 0.5, 0.3333, 0.4655], ["N", 0.6667, 0.6667, 0.4655], ["N", 0.8333, 1.0, 0.4655], ["N", 0.6667, 0.1667, 0.4655], ["N", 0.8333, 0.5, 0.4655], ["N", 0.0, 0.8333, 0.4655], ["N", 1.0, 0.3333, 0.4655], ["Ga", 0.1667, 0.6667, 0.4245], ["Ga", 0.3333, 1.0, 0.4245], ["Ga", 0.1667, 0.1667, 0.4245], ["Ga", 0.3333, 0.5, 0.4245], ["Ga", 0.5, 0.8333, 0.4245], ["Ga", 0.5, 0.3333, 0.4245], ["Ga", 0.6667, 0.6667, 0.4245], ["Ga", 0.8333, 1.0, 0.4245], ["Ga", 0.6667, 0.1667, 0.4245], ["Ga", 0.8333, 0.5, 0.4245], ["Ga", 0.0, 0.8333, 0.4245], ["Ga", 1.0, 0.3333, 0.4245], ["N", 0.0, 0.5, 0.4111], ["N", 0.1667, 0.8333, 0.4111], ["N", 0.0, 0.0, 0.4111], ["N", 0.1667, 0.3333, 0.4111], ["N", 0.3333, 0.6667, 0.4111], ["N", 0.3333, 0.1667, 0.4111], ["N", 0.5, 0.5, 0.4111], ["N", 0.6667, 0.8333, 0.4111], ["N", 0.5, 0.0, 0.4111], ["N", 0.6667, 0.3333, 0.4111], ["N", 0.8333, 0.6667, 0.4111], ["N", 0.8333, 0.1667, 0.4111], ["Ga", 0.0, 0.5, 0.3701], ["Ga", 0.1667, 0.8333, 0.3701], ["Ga", 0.0, 0.0, 0.3701], ["Ga", 0.1667, 0.3333, 0.3701], ["Ga", 0.3333, 0.6667, 0.3701], ["Ga", 0.3333, 0.1667, 0.3701], ["Ga", 0.5, 0.5, 0.3701], ["Ga", 0.6667, 0.8333, 0.3701], ["Ga", 0.5, 0.0, 0.3701], ["Ga", 0.6667, 0.3333, 0.3701], ["Ga", 0.8333, 0.6667, 0.3701], ["Ga", 0.8333, 0.1667, 0.3701], ["N", 0.1667, 0.6667, 0.3567], ["N", 0.3333, 1.0, 0.3567], ["N", 0.1667, 0.1667, 0.3567], ["N", 0.3333, 0.5, 0.3567], ["N", 0.5, 0.8333, 0.3567], ["N", 0.5, 0.3333, 0.3567], ["N", 0.6667, 0.6667, 0.3567], ["N", 0.8333, 1.0, 0.3567], ["N", 0.6667, 0.1667, 0.3567], ["N", 0.8333, 0.5, 0.3567], ["N", 0.0, 0.8333, 0.3567], ["N", 1.0, 0.3333, 0.3567], ["H", 0.3333, 1.0, 0.3353], ["H", 0.1667, 0.1667, 0.3353], ["H", 0.3333, 0.5, 0.3353], ["H", 0.5, 0.8333, 0.3353], ["H", 0.6667, 0.6667, 0.3353], ["H", 0.6667, 0.1667, 0.3353], ["H", 0.8333, 0.5, 0.3353], ["H", 0.0, 0.8333, 0.3353], ["H", 1.0, 0.3333, 0.3353], ["Ga", 0.9996, 0.5002, 0.0008], ["Ga", 0.1687, 0.8363, 0.0027], ["Ga", 0.0022, 0.9979, 0.0015], ["Ga", 0.1635, 0.3329, 0.9983], ["Ga", 0.334, 0.6692, 0.999], ["Ga", 0.3328, 0.1658, 0.0018], ["Ga", 0.4994, 0.4969, 0.9984], ["Ga", 0.6684, 0.8332, 0.999], ["Ga", 0.498, 0.9977, 0.0006], ["Ga", 0.6643, 0.3262, 0.9993], ["Ga", 0.8341, 0.6645, 0.9993], ["Ga", 0.8355, 0.1679, 0.0002], ["N", 0.1681, 0.668, 0.0135], ["N", 0.3341, 0.0008, 0.0154], ["N", 0.1654, 0.1698, 0.0136], ["N", 0.3316, 0.4991, 0.0116], ["N", 0.5009, 0.8304, 0.0134], ["N", 0.5011, 0.3322, 0.0131], ["N", 0.6665, 0.6643, 0.0122], ["N", 0.836, 0.0006, 0.0129], ["N", 0.668, 0.1638, 0.0135], ["N", 0.8298, 0.4961, 0.0131], ["N", 0.998, 0.8297, 0.0145], ["N", 0.0017, 0.3347, 0.0138], ["Ga", 0.1673, 0.6667, 0.0544], ["Ga", 0.334, 0.0003, 0.0552], ["Ga", 0.1664, 0.1678, 0.0544], ["Ga", 0.333, 0.4997, 0.0534], ["Ga", 0.5001, 0.8328, 0.054], ["Ga", 0.5008, 0.3337, 0.054], ["Ga", 0.6666, 0.6663, 0.0535], ["Ga", 0.8333, 1.0, 0.0541], ["Ga", 0.6669, 0.1665, 0.0542], ["Ga", 0.8324, 0.4995, 0.054], ["Ga", 0.9991, 0.8323, 0.0549], ["Ga", 0.0007, 0.3334, 0.0543], ["N", 0.0, 0.5, 0.0678], ["N", 0.1667, 0.8333, 0.0678], ["N", 0.0, 0.0, 0.0678], ["N", 0.1667, 0.3333, 0.0678], ["N", 0.3333, 0.6667, 0.0678], ["N", 0.3333, 0.1667, 0.0678], ["N", 0.5, 0.5, 0.0678], ["N", 0.6667, 0.8333, 0.0678], ["N", 0.5, 0.0, 0.0678], ["N", 0.6667, 0.3333, 0.0678], ["N", 0.8333, 0.6667, 0.0678], ["N", 0.8333, 0.1667, 0.0678], ["Ga", 0.0, 0.5, 0.1088], ["Ga", 0.1667, 0.8333, 0.1088], ["Ga", 0.0, 0.0, 0.1088], ["Ga", 0.1667, 0.3333, 0.1088], ["Ga", 0.3333, 0.6667, 0.1088], ["Ga", 0.3333, 0.1667, 0.1088], ["Ga", 0.5, 0.5, 0.1088], ["Ga", 0.6667, 0.8333, 0.1088], ["Ga", 0.5, 0.0, 0.1088], ["Ga", 0.6667, 0.3333, 0.1088], ["Ga", 0.8333, 0.6667, 0.1088], ["Ga", 0.8333, 0.1667, 0.1088], ["N", 0.1667, 0.6667, 0.1222], ["N", 0.3333, 1.0, 0.1222], ["N", 0.1667, 0.1667, 0.1222], ["N", 0.3333, 0.5, 0.1222], ["N", 0.5, 0.8333, 0.1222], ["N", 0.5, 0.3333, 0.1222], ["N", 0.6667, 0.6667, 0.1222], ["N", 0.8333, 1.0, 0.1222], ["N", 0.6667, 0.1667, 0.1222], ["N", 0.8333, 0.5, 0.1222], ["N", 0.0, 0.8333, 0.1222], ["N", 1.0, 0.3333, 0.1222], ["Ga", 0.1667, 0.6667, 0.1632], ["Ga", 0.3333, 1.0, 0.1632], ["Ga", 0.1667, 0.1667, 0.1632], ["Ga", 0.3333, 0.5, 0.1632], ["Ga", 0.5, 0.8333, 0.1632], ["Ga", 0.5, 0.3333, 0.1632], ["Ga", 0.6667, 0.6667, 0.1632], ["Ga", 0.8333, 1.0, 0.1632], ["Ga", 0.6667, 0.1667, 0.1632], ["Ga", 0.8333, 0.5, 0.1632], ["Ga", 0.0, 0.8333, 0.1632], ["Ga", 1.0, 0.3333, 0.1632], ["N", 0.0, 0.5, 0.1766], ["N", 0.1667, 0.8333, 0.1766], ["N", 0.0, 0.0, 0.1766], ["N", 0.1667, 0.3333, 0.1766], ["N", 0.3333, 0.6667, 0.1766], ["N", 0.3333, 0.1667, 0.1766], ["N", 0.5, 0.5, 0.1766], ["N", 0.6667, 0.8333, 0.1766], ["N", 0.5, 0.0, 0.1766], ["N", 0.6667, 0.3333, 0.1766], ["N", 0.8333, 0.6667, 0.1766], ["N", 0.8333, 0.1667, 0.1766], ["Ga", 0.0, 0.5, 0.2176], ["Ga", 0.1667, 0.8333, 0.2176], ["Ga", 0.0, 0.0, 0.2176], ["Ga", 0.1667, 0.3333, 0.2176], ["Ga", 0.3333, 0.6667, 0.2176], ["Ga", 0.3333, 0.1667, 0.2176], ["Ga", 0.5, 0.5, 0.2176], ["Ga", 0.6667, 0.8333, 0.2176], ["Ga", 0.5, 0.0, 0.2176], ["Ga", 0.6667, 0.3333, 0.2176], ["Ga", 0.8333, 0.6667, 0.2176], ["Ga", 0.8333, 0.1667, 0.2176], ["N", 0.1667, 0.6667, 0.231], ["N", 0.3333, 1.0, 0.231], ["N", 0.1667, 0.1667, 0.231], ["N", 0.3333, 0.5, 0.231], ["N", 0.5, 0.8333, 0.231], ["N", 0.5, 0.3333, 0.231], ["N", 0.6667, 0.6667, 0.231], ["N", 0.8333, 1.0, 0.231], ["N", 0.6667, 0.1667, 0.231], ["N", 0.8333, 0.5, 0.231], ["N", 0.0, 0.8333, 0.231], ["N", 1.0, 0.3333, 0.231], ["H", 0.3333, 1.0, 0.2524], ["H", 0.1667, 0.1667, 0.2524], ["H", 0.3333, 0.5, 0.2524], ["H", 0.5, 0.8333, 0.2524], ["H", 0.6667, 0.6667, 0.2524], ["H", 0.6667, 0.1667, 0.2524], ["H", 0.8333, 0.5, 0.2524], ["H", 0.0, 0.8333, 0.2524], ["H", 1.0, 0.3333, 0.2524], ["Zn", 0.6593, 0.6896, 0.6438], ["O", 0.1551, 0.3425, 0.6273], ["O", 0.8304, 0.7819, 0.9139], ["O", 0.2773, 0.2476, 0.7697], ["O", 0.4214, 0.6113, 0.9093], ["O", 0.0552, 0.2944, 0.8666], ["O", 0.7347, 0.9412, 0.8097], ["O", 0.5923, 0.9841, 0.9141], ["Si", 0.8178, 0.0483, 0.7332], ["O", 0.1363, 0.7844, 0.8671], ["Zn", 0.8372, 0.4039, 0.9431], ["Zn", 0.4324, 0.1928, 0.7071], ["O", 0.4573, 0.8079, 0.804], ["Zn", 0.3398, 0.5114, 0.9428], ["O", 0.1066, 0.0043, 0.7286], ["Zn", 0.5522, 0.3846, 0.9383], ["Zn", 0.0552, 0.1246, 0.8864], ["O", 0.7198, 0.5809, 0.818], ["O", 0.8125, 0.9449, 0.758], ["O", 0.4451, 0.5285, 0.7619], ["O", 0.8736, 0.2049, 0.6257], ["O", 0.9816, 0.6503, 0.7971], ["Zn", 0.3215, 0.6006, 0.7627], ["Zn", 0.1164, 0.2826, 0.7691], ["O", 0.362, 0.5176, 0.6862], ["Si", 0.003, 0.6551, 0.8807], ["O", 0.3607, 0.0315, 0.8776], ["Zn", 0.9899, 0.8272, 0.6421], ["O", 0.8656, 0.6519, 0.8684], ["O", 0.5328, 0.4777, 0.8797], ["Si", 0.1722, 0.9958, 0.952], ["O", 0.7223, 0.4865, 0.7202], ["Si", 0.2053, 0.9449, 0.7407], ["O", 0.863, 0.1984, 0.9619], ["O", 0.4103, 0.3449, 0.7215], ["Zn", 0.3502, 0.3461, 0.8556], ["Zn", 0.5535, 0.1141, 0.9346], ["O", 0.9451, 0.6303, 0.6887], ["O", 0.3815, 0.8169, 0.8601], ["O", 0.6573, 0.3186, 0.6258], ["Si", 0.802, 0.6239, 0.7], ["O", 0.6127, 0.7551, 0.8704], ["O", 0.6555, 0.3036, 0.9602], ["O", 0.1747, 0.3415, 0.7244], ["O", 0.1371, 0.8015, 0.6264], ["O", 0.0484, 0.9398, 0.6761], ["O", 0.6046, 0.0515, 0.7805], ["O", 0.904, 0.0326, 0.707], ["Zn", 0.1619, 0.6643, 0.6455], ["O", 0.007, 0.3397, 0.673], ["Zn", 0.4893, 0.1576, 0.6419], ["Si", 0.5954, 0.9583, 0.8081], ["Zn", 0.5148, 0.8427, 0.9437], ["O", 0.5088, 0.5089, 0.6274], ["O", 0.3681, 0.0275, 0.7302], ["Si", 0.3235, 0.1207, 0.8992], ["O", 0.2793, 0.9489, 0.8264], ["O", 0.0237, 0.9812, 0.9628], ["Si", 0.8413, 0.6699, 0.7964], ["O", 0.1981, 0.679, 0.685], ["Zn", 0.8174, 0.812, 0.8719], ["Zn", 0.0113, 0.5187, 0.7709], ["Zn", 0.8445, 0.9289, 0.9393], ["O", 0.997, 0.1158, 0.7963], ["O", 0.9022, 0.839, 0.7985], ["Zn", 0.0103, 0.3486, 0.7126], ["Zn", 0.1544, 0.6817, 0.9477], ["Si", 0.9622, 0.3486, 0.8821], ["O", 0.302, 0.1349, 0.9645], ["O", 0.6282, 0.8277, 0.6261], ["O", 0.5558, 0.3626, 0.765], ["O", 0.4742, 0.4711, 0.9603], ["O", 0.2581, 0.2073, 0.8844], ["Si", 0.9932, 0.2486, 0.9407], ["Si", 0.851, 0.6597, 0.9276], ["Zn", 0.1599, 0.1099, 0.6501], ["Zn", 0.6988, 0.4797, 0.6439], ["O", 0.2098, 0.9568, 0.7744], ["O", 0.3691, 0.5353, 0.8548], ["Si", 0.4163, 0.3762, 0.7567], ["O", 0.1274, 0.7837, 0.7298], ["O", 0.5012, 0.8457, 0.6719], ["Zn", 0.5764, 0.3968, 0.8166], ["Si", 0.4885, 0.5985, 0.8805], ["O", 0.2691, 0.2605, 0.6764], ["Si", 0.294, 0.8977, 0.8574], ["O", 0.1452, 0.3371, 0.9573], ["O", 0.7811, 0.6227, 0.7648], ["O", 0.0001, 0.5082, 0.8748], ["O", 0.8456, 0.6617, 0.961], ["O", 0.8043, 0.396, 0.7662], ["Zn", 0.9498, 0.1514, 0.8352], ["Si", 0.979, 0.9371, 0.7058], ["Zn", 0.3741, 0.691, 0.6998], ["O", 0.677, 0.846, 0.9609], ["Zn", 0.6981, 0.4683, 0.8729], ["O", 0.3506, 0.7021, 0.6268], ["Zn", 0.5589, 0.898, 0.8803], ["O", 0.9711, 0.3485, 0.9168], ["O", 0.4773, 0.9781, 0.9635], ["Si", 0.7171, 0.4649, 0.7539], ["O", 0.9017, 0.209, 0.7454], ["O", 0.0245, 0.4857, 0.6267], ["O", 0.6081, 0.0504, 0.837], ["O", 0.3299, 0.16, 0.6269], ["O", 0.1917, 0.0051, 0.9183], ["O", 0.1478, 0.4687, 0.7796], ["Zn", 0.5791, 0.0272, 0.6899], ["Si", 0.0065, 0.3359, 0.6402], ["Zn", 0.2912, 0.1218, 0.7992], ["O", 0.384, 0.7519, 0.7373], ["O", 0.0334, 0.5214, 0.7281], ["O", 0.8532, 0.7775, 0.7129], ["O", 0.3246, 0.6722, 0.9593], ["O", 0.5353, 0.1625, 0.6801], ["O", 0.1687, 0.8524, 0.9632], ["O", 0.0062, 0.6786, 0.9154], ["Si", 0.2935, 0.3665, 0.7024], ["O", 0.4694, 0.2153, 0.9155], ["Si", 0.7252, 0.2191, 0.8427], ["O", 0.8169, 0.6713, 0.6257], ["Zn", 0.7901, 0.2235, 0.7784], ["Zn", 0.3374, 0.4246, 0.6481], ["Si", 0.4939, 0.8416, 0.6381], ["Zn", 0.1402, 0.8186, 0.8038], ["Zn", 0.3913, 0.6842, 0.8337], ["O", 0.9299, 0.9993, 0.8592], ["O", 0.3885, 0.2756, 0.8229], ["O", 0.0072, 0.9983, 0.6253], ["Zn", 0.4897, 0.9392, 0.7488], ["O", 0.6939, 0.5917, 0.6743], ["O", 0.5034, 0.9841, 0.6255], ["O", 0.7454, 0.495, 0.9175], ["O", 0.9727, 0.1158, 0.9227], ["Si", 0.8651, 0.96, 0.7903], ["O", 0.7989, 0.2398, 0.8735], ["O", 0.6631, 0.0128, 0.7231], ["O", 0.0061, 0.513, 0.9627], ["O", 0.663, 0.3234, 0.8439], ["Si", 0.0804, 0.6546, 0.7081], ["O", 0.8427, 0.2478, 0.8187]]}, "definitions": "The barrier for holes is the channel's valence edge less the insulator's, and that for electrons is the insulator's conduction edge less the channel's. By our own rule, the glass's valence edge passes over one filled level for every 20 anions, which in oxides usually puts it 0.2 to 0.7 eV under the highest, and with nitrogen can put it further. Its conduction edge passes over up to as many empty levels that are spread over fewer than ten atoms.", "run_times": ["r²SCAN and HSE06 on the channel's crystal (4 atoms): 11 s on 16 vCPUs (Intel Xeon).", "melt, quench and vibrations of the glass with PET-MAD, 6 runs (127 atoms): 2,845 to 3,026 s each on 4 vCPUs (AMD EPYC).", "r²SCAN relaxation of the glass in the DFT code, 6 runs (127 atoms): 466 to 552 s each on 16 vCPUs (AMD EPYC, Intel Xeon).", "levels of the glass in the DFT code, once with HSE06 and twice with dielectric-dependent PBE0, 6 runs (127 atoms): 373 to 699 s each on 16 vCPUs (AMD EPYC).", "melt and quench of the insulator on the channel with PET-MAD, 10 runs (309 atoms): 1,038 to 3,419 s each on 16 vCPUs (AMD EPYC, Intel Xeon).", "r²SCAN relaxation of the stack in the DFT code, 10 runs (399 atoms): 291 to 876 s each on 16 vCPUs (AMD EPYC, Intel Xeon)."]}